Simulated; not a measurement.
{"formula": "Ca2SbS", "space_group": "R-3m", "property": "Bader charges", "method": {"name": "r²SCAN+rVV10, with Bader's analysis of the density", "program": "our DFT code", "known_error": "In our tests on over 100 crystals, our DFT code's and VASP's mean charges of an element differed by 0.01 e in the median, and by about 0.3 e at most, in perchlorates, where our DFT code's match a calculation with all the electrons."}, "notes": ["A Bader charge is not an oxidation state: in a salt it's usually smaller, and in an alloy it also counts how the atoms share the space.", "Our own script averages the atoms' charges, and gives any maximum of the density on a bond between two like atoms of a non-metal or metalloid to those atoms.", "Electrons between the atoms, as in an electride, count as an atom's unless the density has a maximum there.", "The values leave out spin–orbit coupling."], "values": {"mean_charges_e": {"Ca": 1.45, "Sb": -1.36, "S": -1.54}, "mean_basin_volumes_Å3": {"Ca": 14.1, "Sb": 45.4, "S": 33.3}}, "structure": {"cell": {"a": 4.027, "c": 22.821}, "sites": [["Ca", "6c", 0, 0, 0.2378], ["Sb", "3a", 0, 0, 0], ["S", "3b", 0, 0, 0.5]], "relaxed_in": "r²SCAN+rVV10", "starting_structure": "a calculated one from the Alexandria database"}, "ground_state": {"method": "r²SCAN+rVV10", "program": "our DFT code", "energy_above_hull_meV_per_atom": 108, "magnetic_order": "none"}, "run_times": {"this_property": ["Our DFT code, r²SCAN+rVV10 single point with Bader charges (4 atoms, 2,646 k-points): 8 s on 16 vCPUs (AMD EPYC)."]}}